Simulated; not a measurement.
{"film": "amorphous SiO₂ of low density", "guest": "Pd", "charge": "0", "method": "Plane-wave PAW DFT in our DFT code, at Γ, in fixed periodic cells with one added atom of the guest. Many starts were proposed by a learned potential, and r²SCAN found every structure here, with a cutoff of 330 eV, coarse grids and a held total spin. Energies are single points at those structures, with a free spin and the program's search for lower electronic states, in r²SCAN, r²SCAN+rVV10 and PBEsol at 570 eV, and in HSE06 and DD-PBE0 at 510 eV. (The cutoffs are smooth, and the program's warnings quote their upper ends, 10% higher.) Another method may prefer another site, spin or path than r²SCAN's. DD-PBE0 is PBE0 with 1/ε∞ of exact exchange, here 0.51. A full shell with a wide gap was tested for a magnetic state only in r²SCAN. There is no spin–orbit coupling, and no thermal or zero-point term. A cell's highest filled and lowest empty Kohn–Sham levels are given where they lie at the guest, shifted for its images, which can put them outside the gap.", "cells": "The film is modelled by 5 periodic cells, with no surface, which were chosen from 12 for a low energy and a wide gap. Each was built from chosen groups, with no dangling bond, by Wooten, Winer and Weaire's bond switching on our own rough springs, at a chosen 1.8 g/cm³, so its chemistry is assumed, and a deposited film has more defects. The learned potential PET-MAD-S 1.6 then relaxed each, with or without a brief anneal, and kept whichever of 60 or more local disturbances lowered it, and r²SCAN+rVV10 relaxed it to zero stress. This record uses 2 of them.", "check_against_measurements": "This film and charge haven't been checked. In the method's main check, which it missed, singly charged ions' barriers in SiO₂ and As₂Se₃ were about a quarter too low. Six looser comparisons were from 56% too low to 31% too high, and four disputed or doubtful measurements were missed by factors of 2 to 9.", "known_errors": "Cells' barriers scatter by a median 21% of their mean. A missed chain leaves a barrier too high, and a missed site too low. Searched twice as hard from another seed, 11 barriers under 2.8 eV moved by a mean of 7% (37% at worst). Higher ones are usually too high: 11 moved by a mean of 12% (39% at worst), mostly downwards. The RPA, at r²SCAN's structures, differed from 113 full shells' barriers by a mean of 4%, and VASP's r²SCAN from 14 barriers by 1%. In cells four times as large, 9 barriers at charge +1 moved by a mean of 1.4%, and 3 other saddles weren't found again. Real films have rarer and deeper traps, and other defects, than a few small cells do.", "film_alone": {"atoms_in_a_cell": {"Si": 36, "O": 72}, "density_g_per_cm3": 1.97, "r²SCAN_permittivity_at_Γ_as_a_median_of_three_cells": {"static": 3.31, "optical": 1.98}, "gap_at_Γ_eV": {"r²SCAN": 6.48, "r²SCAN+rVV10": 6.36, "PBEsol": 5.73, "HSE06": 7.53, "DD-PBE0": 10.99}}, "definitions": "A cell's barrier is the highest top on the lowest chain of hops found that takes the guest from its lowest site to a site at least 10 Å away, and counts from the lowest site. The search, in r²SCAN, pulled the guest from the low sites in many directions, ran elastic bands between some of them, converged the saddles that mattered, and relaxed to both sides of each. The other methods were run only at the first site and r²SCAN's one or two highest tops, so they can miss their own highest. It's that atom's own barrier, with no field and no other defect. The charge is the whole cell's, and the barrier has no correction for its images. The film's strain energy is that of its atoms as they stand, with the guest taken away, over the untouched film. Its lasting change compares the last site with the first, each emptied and relaxed. Two of the film's atoms count as bonded up to 0.33 Å over their covalent radii's sum, unless both are Si, Ge, B or P and they share two or more N, O or C neighbours. A bond is listed as broken or made only if their distance also changes by over 0.5 Å, and a metal's contacts with metals, Si or Ge aren't listed.", "this_charge's_mean_energy_over_the_stablest_at_mid-gap_eV": {"r²SCAN": 0.0, "HSE06": 0.33}, "mean_barrier_eV": {"r²SCAN": 0.6, "r²SCAN+rVV10": 0.66, "PBEsol": 0.68, "HSE06": 0.39, "DD-PBE0": 0.37}, "methods_spread_percent_of_r²SCAN's": 52, "methods_agree_on_the_cells'_order": true, "rates": {"about": "log₁₀ of the rate a second of such a move, from each method's mean barrier, with an assumed prefactor of 10¹³ a second, no field, and the film and the charge unchanged. An error of 0.2 eV is 1.5 powers of ten at 400 °C.", "100 °C": {"r²SCAN": 4.9, "r²SCAN+rVV10": 4.1, "PBEsol": 3.8, "HSE06": 7.7, "DD-PBE0": 8.0, "r²SCAN's_slowest_and_fastest_cells": [4.2, 5.5]}, "400 °C": {"r²SCAN": 8.5, "r²SCAN+rVV10": 8.1, "PBEsol": 7.9, "HSE06": 10.1, "DD-PBE0": 10.2, "r²SCAN's_slowest_and_fastest_cells": [8.1, 8.9]}}, "by_cell": {"cell 1": {"search": "155 pulls and 5 bands met 61 sites and 21 converged saddles, in 4,696 force calls, of which the last 3,730 gained little or nothing.", "barrier_eV": {"r²SCAN": 0.65, "r²SCAN+rVV10": 0.73, "PBEsol": 0.72, "HSE06": 0.39, "DD-PBE0": 0.41}, "r²SCAN": {"lowest_site": {"film's_bonds_changed": "none", "neighbours_Å": "O 2.25, O 2.31, Si 2.41", "guest's_Bader_charge_e": 0.03, "cell's_moment_μB": 0, "highest_filled_level": {"over_the_film's_valence_edge_eV": 3.04, "share_on_the_guest": 0.86}, "film's_strain_energy_eV": 0.66, "atoms_within_3.6_Å_of_the_guest_xyz": "O 2.13 -0.10 0.72; O -1.70 1.49 0.49; Si 1.51 1.39 1.28; O -1.99 -1.75 -0.60; O 0.22 1.52 2.32; Si -1.38 1.45 2.11; O 1.62 -1.75 -1.97; O 1.58 2.69 0.25; O -0.99 2.29 -1.96; O 0.30 0.27 -3.14; Si -1.61 2.76 -0.55; O -0.13 -3.32 0.57; O -2.26 0.06 -2.53; Si -1.10 1.09 -3.03; Si 0.60 -1.32 -3.13; Si -2.17 -1.52 -2.21; O -2.06 0.16 2.80; Si 3.10 -1.41 0.89; Si -1.70 -3.08 0.29; O 0.25 -2.11 2.85"}, "highest_top": {"distance_from_the_lowest_site_Å": 9.0, "film's_bonds_changed_since_then": "none", "neighbours_Å": "O 2.25, Si 2.35, O 2.60", "guest's_Bader_charge_e": 0.04, "cell's_moment_μB": 0, "highest_filled_level": {"over_the_film's_valence_edge_eV": 3.04, "share_on_the_guest": 0.89}, "lowest_empty_level": {"over_the_film's_valence_edge_eV": 5.26, "share_on_the_guest": 0.52}, "film's_strain_energy_eV": 1.0, "atoms_within_3.6_Å_of_the_guest_xyz": "O 1.45 -0.40 -1.68; Si 1.97 0.97 -0.81; O 1.34 2.23 0.06; O -2.42 1.79 0.07; O 0.42 2.15 2.53; O 3.34 0.47 -0.03; Si 0.67 3.09 1.23; Si 1.47 -1.77 -2.53; O 1.45 -0.17 3.10; O -0.08 -2.14 -2.84"}, "hops": [{"top_eV": 0.29, "neighbours_at_the_top_Å": "Si 2.29, O 2.36, O 2.41, O 2.48", "next_site_eV": 0.22, "neighbours_there_Å": "O 2.09, O 2.33, Si 2.39", "guest_moves_Å": 2.3, "film's_largest_move_Å": 0.4, "lesser_sites_passed": 1}, {"top_eV": 0.6, "neighbours_at_the_top_Å": "O 2.29, O 2.45, Si 2.54", "next_site_eV": 0.14, "neighbours_there_Å": "O 2.19, O 2.23", "guest_moves_Å": 3.7, "film's_largest_move_Å": 0.4}, {"top_eV": 0.3, "neighbours_at_the_top_Å": "O 2.36, Si 2.41, O 2.43, O 2.61", "next_site_eV": 0.06, "neighbours_there_Å": "O 2.18, O 2.30", "guest_moves_Å": 1.6, "film's_largest_move_Å": 0.1}, {"top_eV": 0.37, "neighbours_at_the_top_Å": "O 2.34, Si 2.46, O 2.52", "next_site_eV": 0.3, "neighbours_there_Å": "O 2.36, O 2.39, Si 2.42", "guest_moves_Å": 2.8, "film's_largest_move_Å": 0.3, "lesser_sites_passed": 1}, {"top_eV": 0.65, "neighbours_at_the_top_Å": "O 2.25, Si 2.35, O 2.60", "next_site_eV": 0.48, "neighbours_there_Å": "O 2.24, O 2.41", "guest_moves_Å": 2.8, "film's_largest_move_Å": 0.5, "lesser_sites_passed": 1}], "film's_bonds_changed_at_the_end": "none", "lasting_change_in_the_film_eV": 0.0}}, "cell 2": {"search": "278 pulls and 12 bands met 85 sites and 38 converged saddles, in 8,281 force calls, of which the last 3,717 gained little or nothing.", "barrier_eV": {"r²SCAN": 0.55, "r²SCAN+rVV10": 0.6, "PBEsol": 0.65, "HSE06": 0.38, "DD-PBE0": 0.34}, "r²SCAN": {"lowest_site": {"film's_bonds_changed": "none", "neighbours_Å": "O 2.08, O 2.33, Si 2.43", "guest's_Bader_charge_e": 0.06, "cell's_moment_μB": 0, "highest_filled_level": {"over_the_film's_valence_edge_eV": 3.2, "share_on_the_guest": 0.86}, "lowest_empty_level": {"over_the_film's_valence_edge_eV": 5.73, "share_on_the_guest": 0.36}, "film's_strain_energy_eV": 0.87, "atoms_within_3.6_Å_of_the_guest_xyz": "O 0.13 -1.44 1.50; O 0.20 1.94 -1.27; Si -0.98 -2.19 0.42; O -1.19 -2.42 -1.22; O 1.95 2.35 0.57; Si 0.80 3.07 -0.24; O 2.86 -1.06 -1.02; O -2.42 -1.97 1.19; O -1.51 2.01 2.23; Si 0.22 -1.41 3.13; O 0.08 0.58 -3.44; Si 0.34 2.07 -2.91"}, "highest_top": {"distance_from_the_lowest_site_Å": 8.0, "film's_bonds_changed_since_then": "none", "neighbours_Å": "O 2.44, Si 2.73", "guest's_Bader_charge_e": 0.05, "cell's_moment_μB": 0, "highest_filled_level": {"over_the_film's_valence_edge_eV": 4.02, "share_on_the_guest": 0.93}, "film's_strain_energy_eV": 0.14, "atoms_within_3.6_Å_of_the_guest_xyz": "O 1.17 1.32 1.69; O 0.51 -2.54 -0.62; Si -0.74 -2.60 0.43; O -2.00 -1.86 -0.31; O -0.40 -2.15 1.96; O 2.02 -1.22 1.75; Si 2.48 0.33 1.83; Si 0.95 -1.90 2.79"}, "hops": [{"top_eV": 0.33, "neighbours_at_the_top_Å": "O 2.40, O 2.53, Si 2.71", "next_site_eV": 0.17, "neighbours_there_Å": "O 2.18, O 2.23", "guest_moves_Å": 3.7, "film's_largest_move_Å": 0.3, "lesser_sites_passed": 3}, {"top_eV": 0.31, "neighbours_at_the_top_Å": "O 2.27, O 2.58", "next_site_eV": 0.21, "neighbours_there_Å": "O 2.24, O 2.33", "guest_moves_Å": 1.3, "film's_largest_move_Å": 0.5}, {"top_eV": 0.55, "neighbours_at_the_top_Å": "O 2.44, Si 2.73", "next_site_eV": 0.41, "neighbours_there_Å": "O 2.38, Si 2.46, O 2.49", "guest_moves_Å": 4.5, "film's_largest_move_Å": 0.3, "lesser_sites_passed": 2}, {"top_eV": 0.52, "neighbours_at_the_top_Å": "O 2.30, Si 2.35, O 2.52", "next_site_eV": 0.49, "neighbours_there_Å": "O 2.18, O 2.38, Si 2.38", "guest_moves_Å": 2.8, "film's_largest_move_Å": 0.4, "lesser_sites_passed": 1}], "film's_bonds_changed_at_the_end": "none", "lasting_change_in_the_film_eV": 0.0}}}, "run_times": ["further relaxations at one charge, in r²SCAN at the searches' cutoff, in our DFT code, 2 runs (109 atoms): 79 s each on one H100.", "a stretch of the search for hops, in r²SCAN at the searches' cutoff, in our DFT code, 2 runs (109 atoms): 616 to 973 s each on one H100.", "single points in r²SCAN, with the search for lower states, in our DFT code, 6 runs (108 to 109 atoms): 158 to 793 s each on 8 vCPUs (AMD EPYC 9755).", "single points in r²SCAN, then r²SCAN+rVV10, then PBEsol, with the search for lower states, in our DFT code, 6 runs (109 atoms): 270 to 496 s each on 8 vCPUs (AMD EPYC 9755).", "single points in HSE06, then DD-PBE0, with the search for lower states, in our DFT code, 6 runs (109 atoms): 31 to 46 s each on one H100.", "relaxations of the film with the guest taken out, in r²SCAN at the searches' cutoff, in our DFT code, 2 runs (108 atoms): 126 to 188 s each on 4 vCPUs (AMD EPYC 9755)."]}